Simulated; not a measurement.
{"material": "amorphous SiO₂/largely crystalline HfO₂ with an oxide layer of 75% Lu and 25% Sn", "family": "dipole layers between amorphous silica and largely crystalline hafnia", "design": {"dopant": "Sn", "codopant": "Lu", "share": 75}, "added_cations_1e14_per_cm2": {"Lu": 5.44, "Sn": 1.81}, "method": "Learned potentials made this structure. NEP89 quenched the two films, and PET-MAD relaxed them, and then, with every mass set to 25 u, melted the middle of the stack at 5000 K, held it at 3200 K for 4.5 ps, cooled it to 1400 K in 9 ps and then to 100 K, and relaxed it. r²SCAN at 500 eV (PAW, Γ point, dipole correction) then relaxed it for up to 12 steps, towards 0.12 eV/Å. Atoms tagged 0 stayed where the potentials put them, and those tagged 2 moved as one body. The undoped stacks' and crystalline oxides' values were calculated beforehand in the DFT code, with the same PAW files. A threshold shift is the vacuum step of a blank, which is the same stack with a layer of HfO₂, less this stack's.", "check_against_measurements": "This method missed its check: for six elements, differences between mean shifts were 0.32 V off, where 0.25 was allowed and predicting no change gives 0.44. That supports a large change's direction, and not its size. The other quantities are unchecked. No measured shift was compared for Lu. No measured shift was compared for Sn.", "limits": "There is no silicon channel, gate metal or fixed charge, and the layer was put at the interface by hand. The potentials have no explicit long-range electrostatics. PET-MAD's energies favour large dipoles more than r²SCAN's do, so it probably exaggerates differences between layers. The slab's free faces can set its gap. The melt's height is fixed by an assumed volume for each oxide, which the added thickness mostly repeats.", "note": "This is one small glass. Its step scatters from glass to glass by 0.6 to 1.2 V, depending on the layer, so only the mean of many is a prediction. A state's shares are as the DFT code divides it among the atoms, and another division would give other shares.", "zero_of_the_shifts": "The blank only adds HfO₂ to HfO₂, which should shift nothing, yet its vacuum step lies 0.26 ± 0.05 V from that of the stack with no layer, for an unknown cause. So the zero of these shifts is unsure by about that much, and those from the blank were mostly more negative than the measured ones.", "threshold_shift_of_all_cells_V": {"mean": -0.332, "standard_error": 0.072, "cells": 120, "mean_from_the_stack_with_no_layer": -0.061}, "r2SCAN": {"vacuum_step_hafnia_less_silica_eV": -0.703, "slab_gap_eV": 3.812, "highest_filled_state_shares": {"Si": 0.0, "O": 0.95, "Hf": 0.05, "Lu": 0.0, "Sn": 0.0}, "lowest_empty_state_shares": {"Si": 0.04, "O": 0.58, "Hf": 0.09, "Lu": 0.11, "Sn": 0.17}, "threshold_shift_V": -1.163, "largest_force_left_eV_per_angstrom": 0.057, "dopants": {"Lu": {"effective_coordination_number": 5.23, "oxygen_bond_angstrom": 2.226, "share_of_its_oxygens_on_Si": 0.64, "share_of_its_oxygens_on_Hf": 0.57}, "Sn": {"effective_coordination_number": 5.22, "oxygen_bond_angstrom": 2.024, "share_of_its_oxygens_on_Si": 0.73, "share_of_its_oxygens_on_Hf": 0.27}}, "Si_O_Si_bridges": 37, "oxygens_on_one_Si": 22, "O_O_bonds": 0}, "structure_from_the_learned_potentials": {"cell_angstrom": [10.5, 10.5, 29.0], "elements": "Si O O O O Si O Si O O O O O O O O Si O O O O Si Si O Si Si Si Si O O O O O O O O O Si O O O Si Si O O O Si O Si Si Si Si O O Si O O O O O O O Si Si O O Si Si O Si O O O O O O O Hf O O O O O O Hf Hf Hf Hf Hf Hf Hf O O Hf Hf Hf Hf Hf Hf Hf Hf Hf Hf O O O O O Hf O O O Hf O O Hf O O O O O O O O O O O O O Hf O O Hf O O O O O Hf O O O O O O O O Lu O O Lu O Lu O Lu Lu O Sn Lu O O O O Sn O", "tags": "000001100110010111111111100010001000000110111110011101001001010011111110221112121112121112222121111112212212211121221112221222122211222211122112111111111111111111111", "positions_angstrom": [[9.438, 1.567, 7.271], [3.667, 6.087, 7.43], [10.252, 8.343, 5.651], [7.912, 2.169, 7.424], [0.241, 3.894, 8.552], [0.402, 6.987, 11.544], [7.895, 3.618, 17.922], [0.986, 3.529, 7.179], [6.335, 0.138, 7.186], [7.022, 5.782, 11.504], [6.11, 0.784, 11.518], [3.45, 8.221, 8.954], [4.907, 9.695, 5.294], [1.516, 1.993, 10.518], [9.073, 8.654, 8.15], [2.611, 2.743, 12.803], [0.994, 4.262, 16.28], [7.198, 9.754, 13.362], [0.452, 5.525, 10.812], [5.124, 0.937, 13.931], [2.071, 0.806, 14.462], [6.29, 6.944, 10.652], [7.596, 4.826, 16.796], [1.875, 5.597, 16.569], [10.042, 4.894, 9.612], [6.342, 1.71, 7.541], [2.511, 9.424, 8.364], [1.383, 8.343, 5.854], [0.106, 2.306, 13.496], [2.467, 2.821, 7.301], [5.47, 8.047, 7.234], [5.261, 2.635, 6.725], [8.584, 4.383, 12.93], [9.355, 0.16, 6.49], [1.267, 4.969, 6.505], [10.402, 2.577, 6.415], [9.43, 6.233, 8.891], [3.481, 10.419, 5.706], [10.253, 1.352, 8.665], [1.666, 10.145, 9.499], [5.383, 6.48, 9.389], [2.72, 5.62, 6.184], [6.482, 0.718, 13.122], [8.799, 4.112, 10.29], [6.018, 1.848, 9.107], [5.314, 7.618, 11.756], [2.851, 1.85, 11.45], [7.583, 8.795, 5.905], [6.082, 9.27, 6.37], [5.706, 2.1, 10.656], [3.703, 8.425, 15.516], [8.974, 7.686, 9.399], [2.229, 6.995, 5.42], [10.113, 0.192, 11.173], [9.071, 9.065, 6.561], [2.196, 9.582, 5.135], [0.703, 3.56, 17.774], [1.453, 8.596, 7.46], [3.56, 4.339, 5.518], [7.486, 7.873, 10.059], [3.37, 10.364, 7.346], [9.985, 8.047, 10.613], [4.518, 7.212, 8.243], [3.714, 2.834, 6.204], [6.082, 5.182, 17.314], [2.162, 8.397, 15.967], [1.611, 2.322, 13.994], [7.775, 4.324, 11.524], [4.15, 2.51, 10.736], [0.538, 0.785, 10.008], [6.587, 3.29, 11.298], [3.457, 1.497, 5.274], [0.289, 9.791, 21.838], [3.793, 2.017, 22.046], [10.453, 6.294, 18.62], [9.072, 3.753, 20.21], [6.912, 1.03, 17.817], [7.292, 0.545, 23.427], [5.643, 3.265, 19.989], [7.288, 9.791, 21.84], [3.565, 3.439, 18.193], [3.715, 8.432, 18.199], [2.1, 0.508, 20.0], [5.54, 6.952, 23.858], [7.229, 4.664, 19.79], [3.791, 0.543, 23.426], [8.826, 1.407, 17.696], [8.917, 7.74, 18.261], [1.989, 7.132, 18.161], [2.04, 8.382, 22.323], [9.041, 3.135, 22.342], [9.039, 4.509, 23.812], [2.042, 1.695, 23.862], [5.387, 6.85, 13.838], [5.541, 8.382, 22.322], [0.42, 9.803, 19.748], [2.11, 1.924, 18.595], [5.456, 2.288, 18.152], [5.536, 7.262, 18.517], [3.741, 4.759, 19.732], [3.756, 9.708, 19.728], [7.29, 5.802, 23.437], [3.79, 5.802, 23.436], [3.844, 6.04, 18.1], [9.04, 6.951, 23.858], [5.539, 9.756, 23.79], [9.979, 7.127, 12.882], [2.038, 4.509, 23.811], [5.541, 3.134, 22.343], [8.586, 6.133, 16.676], [7.625, 4.195, 15.305], [2.012, 8.496, 20.143], [0.29, 5.801, 23.436], [2.053, 5.849, 19.814], [3.788, 4.542, 21.857], [0.291, 0.545, 23.426], [0.55, 8.707, 17.972], [9.234, 8.675, 20.044], [2.241, 0.841, 16.939], [0.289, 4.543, 21.856], [5.54, 4.51, 23.811], [7.291, 4.544, 21.856], [7.721, 6.47, 19.24], [0.291, 2.02, 22.047], [9.043, 9.754, 23.791], [2.039, 6.951, 23.856], [4.217, 0.948, 18.784], [3.79, 7.265, 22.041], [0.289, 7.265, 22.039], [9.041, 8.381, 22.323], [5.455, 5.808, 20.017], [8.999, 9.895, 17.19], [2.042, 3.134, 22.342], [9.041, 1.694, 23.864], [7.29, 7.265, 22.04], [7.292, 2.019, 22.048], [9.597, 9.25, 14.668], [1.99, 3.303, 15.322], [0.356, 4.632, 19.679], [5.543, 1.694, 23.865], [2.041, 9.756, 23.791], [1.95, 3.335, 20.206], [7.014, 8.2, 17.44], [3.786, 9.79, 21.838], [7.214, 7.291, 14.48], [10.48, 1.096, 18.818], [4.588, 9.728, 15.941], [0.604, 9.952, 16.075], [10.234, 4.466, 15.292], [4.639, 7.122, 15.837], [3.446, 8.824, 11.816], [4.793, 5.105, 14.189], [7.568, 9.239, 15.582], [3.857, 8.309, 13.847], [9.236, 9.366, 12.58], [8.94, 6.05, 14.435], [4.821, 2.547, 16.227], [3.837, 0.996, 15.469], [4.118, 4.833, 16.199], [1.84, 7.605, 11.718], [3.14, 0.306, 11.746], [9.454, 1.715, 15.917], [7.672, 1.73, 13.505], [8.946, 2.914, 14.38], [5.41, 8.56, 20.122]]}, "structure_after_r2SCAN": {"cell_angstrom": [10.5, 10.5, 29.0], "elements": "Si O O O O Si O Si O O O O O O O O Si O O O O Si Si O Si Si Si Si O O O O O O O O O Si O O O Si Si O O O Si O Si Si Si Si O O Si O O O O O O O Si Si O O Si Si O Si O O O O O O O Hf O O O O O O Hf Hf Hf Hf Hf Hf Hf O O Hf Hf Hf Hf Hf Hf Hf Hf Hf Hf O O O O O Hf O O O Hf O O Hf O O O O O O O O O O O O O Hf O O Hf O O O O O Hf O O O O O O O O Lu O O Lu O Lu O Lu Lu O Sn Lu O O O O Sn O", "tags": "000001100110010111111111100010001000000110111110011101001001010011111110221112121112121112222121111112212212211121221112221222122211222211122112111111111111111111111", "positions_angstrom": [[9.438, 1.567, 7.271], [3.667, 6.087, 7.43], [10.252, 8.343, 5.651], [7.912, 2.169, 7.424], [0.241, 3.894, 8.552], [0.47, 6.967, 11.508], [7.972, 3.517, 17.828], [0.986, 3.529, 7.179], [6.335, 0.138, 7.186], [7.071, 5.742, 11.443], [6.157, 0.732, 11.45], [3.45, 8.221, 8.954], [4.907, 9.695, 5.294], [1.525, 1.996, 10.497], [9.073, 8.654, 8.15], [2.672, 2.717, 12.76], [1.1, 4.194, 16.204], [7.189, 9.694, 13.319], [0.487, 5.505, 10.781], [5.126, 0.916, 13.809], [2.12, 0.737, 14.378], [6.344, 6.926, 10.629], [7.695, 4.738, 16.715], [1.996, 5.516, 16.488], [10.045, 4.89, 9.601], [6.342, 1.71, 7.541], [2.511, 9.424, 8.364], [1.383, 8.343, 5.854], [0.174, 2.274, 13.425], [2.467, 2.821, 7.301], [5.47, 8.047, 7.234], [5.261, 2.635, 6.725], [8.65, 4.327, 12.869], [9.355, 0.16, 6.49], [1.267, 4.969, 6.505], [10.402, 2.577, 6.415], [9.43, 6.233, 8.891], [3.481, 10.419, 5.706], [10.253, 1.352, 8.665], [1.656, 10.15, 9.478], [5.427, 6.489, 9.362], [2.72, 5.62, 6.184], [6.51, 0.668, 13.059], [8.81, 4.077, 10.244], [6.027, 1.848, 9.095], [5.382, 7.598, 11.733], [2.876, 1.834, 11.402], [7.583, 8.795, 5.905], [6.082, 9.27, 6.37], [5.727, 2.075, 10.643], [3.813, 8.392, 15.47], [9.018, 7.691, 9.4], [2.229, 6.995, 5.42], [10.105, 0.189, 11.143], [9.071, 9.065, 6.561], [2.196, 9.582, 5.135], [0.833, 3.48, 17.689], [1.453, 8.596, 7.46], [3.56, 4.339, 5.518], [7.549, 7.883, 10.097], [3.37, 10.364, 7.346], [10.08, 8.044, 10.571], [4.518, 7.212, 8.243], [3.714, 2.834, 6.204], [6.185, 5.117, 17.211], [2.265, 8.359, 15.878], [1.676, 2.26, 13.935], [7.804, 4.277, 11.489], [4.175, 2.492, 10.694], [0.544, 0.791, 9.998], [6.607, 3.248, 11.31], [3.457, 1.497, 5.274], [0.43, 9.681, 21.727], [3.935, 1.908, 21.935], [10.575, 6.192, 18.534], [9.206, 3.628, 20.095], [7.014, 0.911, 17.7], [7.433, 0.435, 23.316], [5.776, 3.167, 19.877], [7.429, 9.681, 21.729], [3.694, 3.35, 18.079], [3.835, 8.36, 18.075], [2.235, 0.392, 19.891], [5.681, 6.842, 23.747], [7.358, 4.566, 19.698], [3.933, 0.434, 23.315], [8.93, 1.303, 17.627], [9.044, 7.64, 18.174], [2.114, 7.041, 18.105], [2.182, 8.272, 22.212], [9.182, 3.026, 22.231], [9.18, 4.4, 23.701], [2.183, 1.585, 23.751], [5.476, 6.818, 13.794], [5.682, 8.272, 22.211], [0.552, 9.697, 19.646], [2.241, 1.827, 18.51], [5.586, 2.195, 18.037], [5.664, 7.161, 18.417], [3.878, 4.658, 19.631], [3.896, 9.61, 19.612], [7.431, 5.692, 23.326], [3.931, 5.692, 23.326], [3.96, 5.956, 18.02], [9.181, 6.841, 23.747], [5.68, 9.646, 23.678], [10.028, 7.095, 12.826], [2.18, 4.4, 23.7], [5.683, 3.024, 22.232], [8.692, 6.035, 16.601], [7.716, 4.112, 15.227], [2.15, 8.386, 20.025], [0.431, 5.691, 23.325], [2.18, 5.738, 19.719], [3.93, 4.432, 21.746], [0.432, 0.435, 23.315], [0.657, 8.607, 17.873], [9.371, 8.562, 19.953], [2.362, 0.753, 16.845], [0.431, 4.433, 21.745], [5.681, 4.4, 23.7], [7.432, 4.434, 21.745], [7.844, 6.37, 19.145], [0.432, 1.91, 21.936], [9.184, 9.644, 23.68], [2.18, 6.841, 23.745], [4.346, 0.865, 18.688], [3.932, 7.156, 21.93], [0.431, 7.155, 21.928], [9.182, 8.271, 22.212], [5.588, 5.707, 19.917], [9.115, 9.817, 17.115], [2.184, 3.024, 22.232], [9.183, 1.584, 23.753], [7.431, 7.155, 21.929], [7.434, 1.91, 21.937], [9.654, 9.238, 14.588], [2.088, 3.217, 15.265], [0.484, 4.531, 19.581], [5.685, 1.584, 23.754], [2.183, 9.647, 23.68], [2.089, 3.227, 20.102], [7.134, 8.109, 17.351], [3.927, 9.68, 21.727], [7.313, 7.237, 14.413], [10.611, 0.988, 18.717], [4.719, 9.696, 15.867], [0.69, 9.894, 15.993], [10.338, 4.405, 15.222], [4.745, 7.081, 15.778], [3.516, 8.808, 11.79], [4.912, 5.062, 14.105], [7.623, 9.196, 15.54], [3.948, 8.292, 13.805], [9.238, 9.325, 12.528], [9.024, 5.974, 14.37], [4.953, 2.464, 16.119], [3.904, 0.94, 15.384], [4.217, 4.75, 16.111], [1.916, 7.559, 11.695], [3.15, 0.286, 11.679], [9.552, 1.649, 15.854], [7.729, 1.643, 13.458], [9.018, 2.834, 14.316], [5.54, 8.462, 20.011]]}, "run_times": ["melt and quench of 2 cells with the learned potential PET-MAD, 64 runs (165 atoms): 3,863 to 7,156 s each on 4 vCPUs (AMD EPYC).", "r²SCAN relaxation, 128 runs (165 atoms): 141 to 1,082 s each on 16 vCPUs (AMD EPYC, Intel Xeon).", "HSE06 single point, 4 runs (165 atoms): 471 to 678 s each on 16 vCPUs (AMD EPYC)."]}